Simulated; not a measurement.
{"formula": "Cd4BeS5", "space_group": "I-4", "property": "lattice thermal conductivity", "of": {"temperature_K": 600}, "method": {"name": "the phonons' Boltzmann equation with three-phonon, four-phonon and isotope scattering, and wave-like tunnelling between branches, on forces from r²SCAN", "program": "The DFT code, phono3py 4.13 and FourPhonon 1.3, with our own scripts for the force constants", "known_error": "In our tests near 300 K, some in PBEsol, crystals that were too anharmonic for this method or had imaginary modes came out at 0.3 to 4 times the measured value."}, "notes": ["Cd and Be are ordered here on sites with like surroundings, over which a real sample may mix them at random. The conductivity is the ordered model's. Scattering by disorder is left out, so the disordered alloy's may be several times lower, above all where it mixes unlike masses.", "An element's sites are numbered in the order in which the structure lists them.", "Wavevectors q are in the reciprocal axes of the conventional cell.", "The remaining notes are on the crystal's structure and ground state.", "The gap in r²SCAN is typically 20 to 30% too narrow, by our tests."], "caution": "Some of these results are doubtful; see the notes after them.", "values": {"conductivity_W_per_m_K": null}, "structure": {"cell": {"a": 8.922, "c": 5.691}, "sites": [["Cd", "8g", 0.1045, 0.2902, 0.4999], ["Be", "2a", 0, 0, 0], ["S", "2c", 0, 0.5, 0.25], ["S", "8g", 0.0837, 0.8217, 0.786]], "relaxed_in": "r²SCAN", "starting_structure": "a calculated one, made by putting other elements into a structure from the Materials Project or the Crystallography Open Database and relaxing it with the learned potential PET-OMat"}, "ground_state": {"method": "r²SCAN", "program": "dft", "energy_above_hull_meV_per_atom": 25, "magnetic_order": "none"}, "notes_on_the_results": {"notes": ["The conductivity isn't settled, since in displacements as large as thermal motion's at 600 K the cubic forces are 31.2% of the harmonic ones, and we trust force constants of the lattice at rest only up to 30%. Its phonons' widths are on average 3.1% of their frequencies. The fitted force constants give no imaginary phonon.", "The solution itself came to 2.59 W/(m K), as a mean over directions. That and the figures below may be far off, and count as no values. In our tests, crystals that were too anharmonic mostly came out at 0.4 to 0.9 times their measured conductivities, but CuI at 4 times. The force constants were fitted to the forces in 142 randomly displaced supercells, with Born charges found by perturbation theory with r²SCAN.", "By direction, the solution came to 2.76 W/(m K) in the plane of a and b, and 2.25 along c.", "The heat capacity is 1.78 MJ/(m³ K). In displacements as large as classical thermal motion's, the cubic forces are 31% of the harmonic ones. The strongest bonds set that figure, which says little of a loosely held atom. Over all the modes, most of which carry little heat, the phonons' widths are on average 3.1% of their frequencies, and would be 1.9% without four-phonon scattering. Four-phonon collisions make 21% of the scattering of those that carry the heat.", "Half of the heat is carried by phonons below 29 cm⁻¹, and nine tenths below 56, in a spectrum that reaches 506 and whose widest gap runs from 330 to 472. Half is carried by free paths of over 84 nm, in modes that hold 0.27% of the heat capacity. Half is carried by phonons that are faster than 2.4 km/s, and half by those that live longer than 29 ps. These medians follow whichever modes still carry the heat, so more scattering can raise them.", "By frequency, 21% of the heat is carried below 20 cm⁻¹, and from there, in steps of 10 cm⁻¹, the shares are 33, 20, 14, 4, 2, 2 and 1%, with 4% above 90. By branch, counted from the lowest at each wavevector, the first 6 carry 33, 29, 27, 2, 1 and 1%, and the other 24 together 7%.", "These are the 8 modes with the largest shares of the heat on this mesh of 882 wavevectors, each with its number of equivalent wavevectors, its frequency, speed and lifetime, and their joint share: branch 3 at q = (1/7, 0, 0), ×4, 24 cm⁻¹, 4.5 km/s, 74 ps, 8.2%; branch 1 at q = (1/7, 0, 0), ×4, 12 cm⁻¹, 2.9 km/s, 130 ps, 6.2%; branch 3 at q = (1/7, 0, 1/9), ×8, 39 cm⁻¹, 4.4 km/s, 25 ps, 5.6%; branch 2 at q = (1/7, 0, 1/9), ×8, 22 cm⁻¹, 3.1 km/s, 37 ps, 4.1%; branch 2 at q = (1/7, 0, 0), ×4, 14 cm⁻¹, 2.7 km/s, 91 ps, 3.8%; branch 3 at q = (0, 0, 1/9), ×2, 29 cm⁻¹, 4.3 km/s, 52 ps, 3.6%; branch 1 at q = (1/7, 1/7, 0), ×4, 15 cm⁻¹, 2.6 km/s, 89 ps, 3.1%; branch 3 at q = (1/7, 1/7, 0), ×4, 34 cm⁻¹, 4.3 km/s, 33 ps, 3.1%. The modes nearest Γ also stand for the longer waves that the mesh misses, so their shares, and those of the lowest frequencies, depend on the mesh. The four-phonon rates are sampled at random, so the lifetime and share of a mode that is scattered mostly that way can be far off.", "It would be 29% higher without four-phonon scattering, 1% higher with one isotope of each element, and the same by relaxation times, which treat every collision as resisting the flow. Tunnelling between modes gives 6% of it, or 0.15 W/(m K), which is left out of the shares of the heat above. Our own correction for the longest sound waves, which phono3py's mesh samples poorly, gives 18% of the conductivity. In grains of 100 nm, whose walls scatter every phonon, it is 1.44 W/(m K), or 56% as much. Of the heat in those grains, tunnelling aside, half is carried below 38 cm⁻¹ and nine tenths below 79, and the lowest three branches carry 80%. With the bulk crystal's tunnelling, the conductivity within such a grain is 1.50 W/(m K) along a, 1.50 along b and 1.33 along c. Tunnelling isn't calculated again for the mean values without four-phonon scattering, with one isotope of each element and in grains, but is held at 0.15 W/(m K).", "By the fitted force constants, the lowest optical mode at Γ is 63 cm⁻¹, moving the atoms mostly perpendicular to c, with 89% of its kinetic energy on Cd and 11% on S (11% on S2); and the lowest mode of the waves that double the cell, at q = (1/2, 1/2, 0), is 44 cm⁻¹, moving the atoms mostly perpendicular to c, with 84% of its kinetic energy on Cd and 15% on S (10% on S2).", "A separate calculation of its harmonic spectrum, by frozen waves, found no imaginary mode at its own wavevectors."]}, "run_times": {"this_property": ["Drawing of randomly displaced supercells: 2 s on 4 vCPUs (AMD EPYC).", "r²SCAN single point, 110 runs: from 8 s (40 atoms, 2×2×2 k-mesh) to 39 s (50 atoms, 3×3×3 k-mesh) on 16 vCPUs (AMD EPYC), summing to 26 min.", "r²SCAN single point, 36 runs: from 15 s (30 atoms, 2×2×2 k-mesh) to 29 s (30 atoms, 12 k-points) on 4 vCPUs (AMD EPYC), summing to 13 min.", "r²SCAN DFPT permittivity and Born charges with their ground state (10 atoms, 81 k-points, further k-points of its own for the field's response): 29 s on 16 vCPUs (AMD EPYC).", "phono3py and FourPhonon, phonon Boltzmann transport with three-phonon scattering and randomly sampled four-phonon processes, after a fit of force constants to given forces (10 atoms, 882 three-phonon q-points): 2.6 min on 16 vCPUs (AMD EPYC).", "Together these used 8.6 vCPU-hours."]}}